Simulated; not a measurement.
{"formula": "RuAl", "space_group": "Pm-3m", "property": "relaxed structure and ground state", "method": {"name": "BEEF-vdW", "program": "VASP 6.6.1", "in_general": "The crystal is relaxed with density functional theory in VASP, a plane-wave PAW code, using BEEF-vdW, a nonlocal van der Waals functional that was trained on molecules, solids and surfaces, with spin. DFT starts from a learned potential's guess (PET-MAD or PET-OMat) where that lies near the starting structure, and from the starting structure too where the guess goes far. A few collinear magnetic orders are tried wherever a moment survives, and the relaxation keeps the starting symmetry unless such an order lowers it. All this is at 0 K, for perfectly ordered crystals, without zero-point energy, spin–orbit coupling or a Hubbard U. VASP gives the energies, forces and stresses, and our own optimiser moves the atoms and the cell, with the stress corrected for the finite cutoff."}, "values": {"volume_Å3_per_atom": 13.63, "density_g_per_cm3": 7.8, "formation_energy_eV_per_atom": -0.668, "band_gap_eV": 0.0, "magnetic_order": "none"}, "structure": {"cell": {"a": 3.01}, "sites": [["Ru", "1a", 0, 0, 0], ["Al", "1b", 0.5, 0.5, 0.5]], "relaxed_in": "BEEF-vdW", "starting_structure": "a measured one from the Crystallography Open Database", "before_relaxation": {"space_group": "Pm-3m", "cell": {"a": 2.992}, "sites": [["Ru", "1a", 0, 0, 0], ["Al", "1b", 0.5, 0.5, 0.5]]}}, "measured": ["Measured at an unlisted temperature: a = 2.992 Å (Acta Metallurgica 41, 863, 1993; COD 1527371). The relaxed volume is 1.8% larger."], "notes_on_the_results": {"notes": ["Relaxed RuAl: space group Pm-3m, 2 atoms in the primitive cell, 13.63 Å³ per atom, 7.80 g/cm³", "Neighbours: Ru has 8 Al at 2.61 Å and 6 Ru at 3.01 Å. Al has 8 Ru at 2.61 Å and 6 Al at 3.01 Å.", "Formation energy: −0.668 eV per atom, from hcp Ru (space group P6_3/mmc) and fcc Al (space group Fm-3m).", "Magnetism: no moments. No lower state came from starting with parallel spins.", "Band gap (BEEF-vdW): none, so it is a metal. The density of states at the Fermi level, averaged over about 0.1 eV, is 0.85 per eV per atom."]}, "run_times": {"this_calculation": ["VASP, BEEF-vdW single point, 3 runs (2 atoms, light settings): from 10 s (1,458 k-points) to 18 s (1,458 k-points, spin-polarised) on 16 vCPUs, summing to 42 s.", "The learned potential PET-OMat, finite-difference Hessian to precondition DFT's relaxation, 2 runs (2 atoms): 9 to 11 s each on 4 vCPUs (Intel Xeon).", "VASP, BEEF-vdW relaxation, 2 runs (2 atoms, 3 steps): 42 s (4,000 k-points) and 43 s (13×13×13 k-mesh) on 16 vCPUs (AMD EPYC).", "VASP, BEEF-vdW single point with band energies (2 atoms, 1,458 k-points, bands at 146 k-points): 18 s on 16 vCPUs (AMD EPYC).", "Together these used 40 vCPU-minutes."]}}